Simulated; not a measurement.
{"formula": "YCo2GeB", "space_group": "I4mm", "property": "optical response and colour of a metal", "method": {"name": "r²SCAN", "program": "dft", "known_error": "In our tests on 21 metals, its reflectance near 633 nm missed the measured one by 4 percentage points in the median, but by 19 to 28 in copper, TiN and AuAl₂, and in an earlier test by 38 in VN."}, "notes": ["The spectrum is that of independent particles, without local fields or spin–orbit coupling. The free electrons' damping isn't calculated, but taken as 0.1 eV. The transitions between bands are smeared by 0.1 eV, and their lifetimes, which would smooth peaks and dips, are left out.", "A reflectance is a flat surface's at normal incidence, and the colour is that of its mirror reflection in daylight. They and ε are means over polarisations. The film is free-standing and has that mean ε, and the sunlight is AM1.5G. The sphere is far smaller than the wavelength, and a value for a range is a mean over photon energy.", "The lowest plasmon is taken as the first energy at which ε₁ rises through zero with an ε₂ under 2, or under 5 if that zero is sharp. The strongest peak of energy loss can lie far higher. Over 8 eV ε₁ often grazes zero, so the plasmon can be many eV wide, and another zero could have counted. Its energy hasn't been tested against measurement.", "The remaining notes are on the crystal's structure and ground state.", "r²SCAN puts the magnetic metals Cr, Fe and Co too low in energy beside many of their compounds, so one that has been made can seem unstable, most of all where that element is among its competing phases."], "structure": {"cell": {"a": 3.716, "c": 9.754}, "sites": [["Y", "2a", 0, 0, 0], ["Co", "4b", 0, 0.5, 0.2235], ["Ge", "2a", 0, 0, 0.3631], ["B", "2a", 0, 0, 0.6366]], "relaxed_in": "r²SCAN", "starting_structure": "a calculated one from the Open Quantum Materials Database"}, "values": {"unscreened_plasma_energy_of_free_electrons_eV": 4.4, "least_unscreened_plasma_energy_over_polarisations_eV": 3.59, "polarisation_of_plasmon_and_onset": "along c", "lowest_plasmon_eV": 14.9, "interband_onset_eV": null, "reflectance_percent": {"450 nm": 42, "550 nm": 42, "633 nm": 47, "650 nm": 49}, "permittivity_at_633_nm": {"ε1": 0.98, "ε2": 15}, "interband_ε2": {"0.5 eV": 31, "0.75 eV": 20, "1 eV": 23, "1.25 eV": 24, "1.5 eV": 19, "2 eV": 15, "3 eV": 12, "5 eV": 7.2}, "colour_CIELAB": {"L*": 72, "a*": 3, "b*": 1, "C*": 3}, "sunlight_absorbed_by_an_opaque_piece_percent": 47, "daylight_through_a_10_nm_film_percent": 32, "width_of_hyperbolic_range_eV": 0.0, "absorption_of_a_small_sphere_in_water_um2_per_um3": {"400 to 700 nm": 16, "700 to 1350 nm": 6.9}, "mean_interband_ε2_from_800_to_2500_nm": 23}, "ground_state": {"method": "r²SCAN", "program": "dft", "energy_above_hull_meV_per_atom": 68, "magnetic_order": "none"}, "notes_on_the_results": {"notes": ["The free electrons' plasma energy is 4.40 eV (3.6 across c and 5.7 along c). The plasmon is given for light polarised along c, where the crystal conducts best. That polarisation's ε₁ first rises through zero at 2.01 eV, but with an ε₂ of 5.8 that is too damped to count as a plasmon. The lowest zero that is sharp, or has little loss, is the plasmon at 14.90 eV.", "Up to 8 eV, the mean ε₂ of the transitions between bands has local peaks of 31 at 0.5 eV and 25 at 1.2 eV. For light polarised along c, the ε₂ of the transitions between bands is already over 1 at 0.3 eV, the lowest energy that is looked at, so no onset is given. A clear window, in which it stays under 1 just above the plasmon, is looked for only where the plasmon lies under 5 eV.", "At 633 nm, by axis, ε is 1.9 + 20i across c and −0.91 + 6.2i along c. Depending on the polarisation, it reflects 52% across c and 38% along c, a contrast of 14 points.", "The absorption of a small sphere of it in water has no strong, clear peak between 0.5 and 5 eV, but rises to 52 μm² per μm³ by 5 eV. The sphere's plasmon needs ε₁ near −3.5 and a small ε₂.", "From 0.64 eV to 2.01 eV, ε₁ is negative for one polarisation and positive for another, and that is the widest of several such stretches. But to count as hyperbolic it has to be larger in size than ε₂ in both, and no such range is 0.05 eV wide. Within that stretch it comes nearest at 0.92 eV, where ε is 13 + 29i across c and −29 + 13i along c."]}, "run_times": {"this_property": ["r²SCAN single point with independent-particle optics (5 atoms, 864 k-points, 69 bands, k·p interpolation between the k-points): 56 s on 4 vCPUs (AMD EPYC)."]}}